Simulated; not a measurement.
{"formula": "CsCo2P6O18", "space_group": "C2/m", "property": "plasma frequency and Fermi velocity", "method": {"name": "r²SCAN+U (U = 2.3 eV on Co)", "program": "The DFT code and BoltzTraP2 26.3.1", "known_error": "In our tests on 28 metals, its plasma frequencies missed the measured ones by 13% in the median and were mostly too high, most of all in the magnets Fe and FeSn, at 1.7 and 2.6 times the measured."}, "notes": ["BoltzTraP2 interpolated the bands from 702 irreducible k-points. The sums over the Fermi surface are at 300 K, without spin–orbit coupling. The plasma frequency is Drude's, unscreened. All electrons are taken to have one mean free path λ, which isn't calculated. Correlations that make electrons heavier are left out.", "These figures depend on the U, and this method can leave a real Mott insulator metallic.", "These are the figures of the magnetic order that is given, and can change much with that order.", "The remaining notes are on the crystal's structure and ground state.", "r²SCAN+U can choose the wrong magnetic order, or give one to a crystal that really has none."], "caution": "Some of these results are doubtful; see the notes after them.", "structure": {"cell": {"a": 12.808, "b": 12.694, "c": 5.1, "beta": 110.95}, "sites": [["Cs", "2a", 0, 0, 0], ["Co", "4f", 0.25, 0.25, 0.5], ["P", "4h", 0, 0.2524, 0.5], ["P", "8j", 0.1664, 0.3815, 0.9323], ["O", "4i", 0.3644, 0, 0.1614], ["O", "8j", 0.0486, 0.3294, 0.7613], ["O", "8j", 0.0925, 0.1915, 0.458], ["O", "8j", 0.1869, 0.3704, 0.2372], ["O", "8j", 0.2449, 0.1552, 0.1736]], "relaxed_in": "r²SCAN+U (U = 2.3 eV on Co)", "starting_structure": "a guess, made by putting other elements into another crystal's structure, and relaxing or resizing it with learned potentials"}, "values": {"plasma_frequency_eV": 0.55, "rms_fermi_velocity_1e5_m_per_s": 0.91, "resistivity_times_mean_free_path_1e-16_ohm_m2": 149, "lowest_plasma_frequency_eV": 0.03, "highest_plasma_frequency_eV": 0.96, "resistivity_times_mean_free_path_along_best_axis_1e-16_ohm_m2": 49.9, "resistivity_times_mean_free_path_along_worst_axis_1e-16_ohm_m2": null}, "ground_state": {"method": "r²SCAN+U", "program": "dft", "energy_above_hull_meV_per_atom": 0, "magnetic_order": "antiferromagnetic", "kind_of_order_is_decided_in_this_method": false}, "notes_on_the_results": {"notes": ["The plasma frequency is 0.96 eV along c, 0.06 normal to the bc plane and 0.03 along b, with a root mean square of 0.55. On their own k-mesh, these sums have 0.20 states per eV and atom at the Fermi level.", "The resistivity times λ is 49.9 × 10⁻¹⁶ Ω m² along c, 12000 normal to the bc plane and 42000 along b, with a harmonic mean of 149. A product of over 999 isn't given as a value, since it is only rough, and the k-mesh's noise can make it far too low.", "A plasma frequency under 0.2 eV may be mostly the k-mesh's noise.", "The remaining notes are on the crystal's structure and ground state.", "The ground state's Fermi level lies about 0.2 eV above a gap of about 1.0 eV, with 1 electron between them for every 27 atoms, and about 0.1 eV below a gap of about 2.2 eV, with 1 hole between them for every 27 atoms. A functional without exact exchange, or a high symmetry, can spread out a carrier that the real crystal traps.", "The crystal comes out as a metal with its U, which suits insulators: a U favours moments, and an order of charges or orbitals that would open a gap can be missed."]}, "run_times": {"this_property": ["r²SCAN+U single point with band energies, 6 runs (27 atoms, 256 k-points, spin-polarised): from 96 s (bands at 320 k-points) to 4.1 min (bands at 351 k-points) on 16 vCPUs, summing to 19 min.", "BoltzTraP2, band interpolation and Boltzmann transport, 3 runs (27 atoms, 2 bands): from 2 s (100 irreducible k-points) to 3 s (702 irreducible k-points) on 4 vCPUs (AMD EPYC), summing to 7 s.", "Together these used 5.1 vCPU-hours."]}}